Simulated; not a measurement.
{"formula": "K3AuI2", "space_group": "Immm", "property": "relaxed structure and formation energy", "method": {"name": "r²SCAN+rVV10", "program": "our DFT code"}, "notes": ["A learned potential took the relaxation's first steps, and DFT finished it. No distortion of lower symmetry was looked for, except any that an order of spins or orbitals brings, so the crystal may be unstable against one.", "The values with spin–orbit coupling rest on a further run, with no atom moved. All the others leave it out. In our tests on six compounds, our DFT code and VASP differed by 0.01 eV per atom on average in the coupling's effect on the formation energy.", "The hull is built from a list of measured and predicted phases of these elements, in the same method. Most of those were relaxed by a learned potential and then loosely by DFT, which in a few left the potential's cell as it was.", "In our tests the cohesive energies of 22 transition metals missed by 0.4 eV per atom on average, and a compound carries its elements' errors in proportion.", "A label such as K1 counts that element's sites, in the structure's order.", "The formation energy is relative to bcc K, fcc Au and solid I₂.", "Our list of phases has no other structure of this formula, so none was compared.", "In our tests on compounds of Rh, Ir, Pd, Pt or Au with oxygen or a halogen, the gap in r²SCAN+rVV10 was typically 30 to 50% narrower than HSE06's, which may itself be too wide."], "structure": {"cell": {"a": 4.854, "b": 6.89, "c": 14.577}, "sites": [["K", "2a", 0, 0, 0], ["K", "4i", 0, 0, 0.3421], ["Au", "2d", 0.5, 0, 0.5], ["I", "4j", 0.5, 0, 0.169]], "relaxed_in": "r²SCAN+rVV10", "before_relaxation": {"source": "a calculated one from the Alexandria database", "space_group": "Immm", "cell": {"a": 4.97, "b": 7.067, "c": 14.993}, "sites": [["K", "2a", 0, 0, 0], ["K", "4i", 0, 0, 0.3394], ["Au", "2d", 0.5, 0, 0.5], ["I", "4j", 0.5, 0, 0.1677]]}}, "values": {"formation_energy_eV_per_atom": -1.166, "energy_above_hull_meV_per_atom": 53, "cohesive_energy_eV_per_atom": 2.75, "band_gap_eV": 3.73, "gap_is_direct": false, "least_direct_gap_eV": 3.75, "density_g_per_cm3": 3.87, "volume_Å3_per_atom": 40.63, "magnetic_order": "none", "formation_energy_with_spin_orbit_eV_per_atom": -1.133, "band_gap_with_spin_orbit_eV": 3.64, "least_direct_gap_with_spin_orbit_eV": 3.64, "dimensions_of_bonding": 3, "is_polar": false, "nearest_neighbours_Å": {"K–Au": 3.35, "K–I": 3.45}, "neighbours": {"K1": "2 Au at 3.45 Å and 4 I at 3.46 Å", "K2": "2 Au at 3.35 Å and 4 I (2 at 3.45 and 2 at 3.50 Å)", "Au": "6 K (4 at 3.35 and 2 at 3.45 Å) [octahedron, angles 87 to 93°]", "I": "6 K (2 at 3.45, 2 at 3.46 and 2 at 3.50 Å) [IK₆ octahedron]"}, "lowest_mixture_of_other_formulas": [{"formula": "KI", "space_group": "Fm-3m", "share_of_atoms": 0.667, "formation_energy_eV_per_atom": -1.693, "structure_is_from": "the Materials Project"}, {"formula": "K3Au2", "space_group": "C2/c", "share_of_atoms": 0.167, "formation_energy_eV_per_atom": -0.233, "structure_is_from": "our own calculations"}, {"formula": "K2Au3", "space_group": "Immm", "share_of_atoms": 0.167, "formation_energy_eV_per_atom": -0.31, "structure_is_from": "the Materials Project"}], "energy_above_that_mixture_meV_per_atom": 53}, "notes_on_the_results": {"notes": ["The relaxed crystal is itself among the listed phases, one from Alexandria.", "No moments survive from a start with parallel spins.", "The band gap is indirect, from the zone-boundary point k = (0.5, 0.5, 0.5) to a point near k = (0.5, 0.25, 0). The least direct gap lies at the zone-boundary point k = (0.5, 0.5, 0). Here k is in the reciprocal axes of the conventional cell."], "on_the_method": {"known_error": "On compounds with a large volume per atom in our tests, it missed measured formation enthalpies by 0.06 eV per atom and volumes by 1.7% on average. Its competing phases and elements may have used any of our builds. Put on one zero, their energies agreed within 0.13 meV per atom in nine of ten, but about one magnetic run in fifty ended in another state."}}, "run_times": {"relaxation_and_ground_state": ["The learned potential PET-MAD, first guess at the structure, which DFT may not use (6 atoms): 16 s on 4 vCPUs (AMD EPYC).", "Our DFT code, r²SCAN+rVV10 single point, 2 runs (6 atoms): 7 s (24 k-points) and 18 s (48 k-points, spin-polarised) on 4 vCPUs (Intel Xeon).", "Our DFT code, r²SCAN+rVV10 relaxation (6 atoms, 48 k-points, 5 steps): 17 s on 4 vCPUs (Intel Xeon).", "Our DFT code, r²SCAN+rVV10 relaxation (6 atoms, 160 k-points, 2 steps): 7 s on 16 vCPUs (Intel Xeon).", "Our DFT code, r²SCAN+rVV10 single point with band energies, 2 runs (6 atoms, 48 k-points): 10 s (bands at 20 k-points) and 18 s (bands at 43 k-points) on 4 vCPUs (Intel Xeon).", "Our DFT code, r²SCAN+rVV10+SOC single point with band energies (6 atoms, 24 k-points, bands at 8 k-points): 15 s on 4 vCPUs (Intel Xeon).", "Together these used 8.6 vCPU-minutes."]}}